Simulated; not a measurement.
{"formula": "Mg2CoGe", "space_group": "P6_3/mmc", "property": "orbital make-up of the electronic states", "method": {"name": "r²SCAN, with Löwdin's projections of the states", "program": "our DFT code", "known_error": "In our tests on 61 crystals, our DFT code and VASP agreed within 0.05 eV on a centre and 1 point on a share nine times in ten, but another choice of orbitals often changes a share by 10 to 60% of itself, and typically moves a centre by 0.1 eV, or by 0.3 for an early metal's d and 0.7 for a metal's p."}, "notes": ["Our DFT code projects the states on free atoms' orbitals, made orthogonal by Löwdin's method, and our own script averages over energy, so counts and shares are approximate.", "A shell's centre is the mean energy of the middle 80% of its filled states, over all its element's atoms, and its marks are the means around their 10% and 90% points. Its count includes its share of the bonds, so a formally empty shell has one too.", "Energies are from the Fermi level, and states are counted down to −12 eV, or −17 for Ge 4s and Ge 4p. A shell may have gaps between its marks, so its centre is a mean and needn't be a level. Weight in a distant band can pull a mark far out, and the centre too.", "Densities of states are of both spins, and are converged to about 5%, except beside narrow peaks and in dips. Those at the Fermi level are averaged over about 0.1 eV, so beside a steep edge they take in its tail.", "The rest of the states lies in shells that aren't named, such as most elements' outer s, or in no orbital, as between the atoms. Most metals' empty p shells aren't projected on, so their neighbours' counts and shares take in part of that weight.", "The remaining notes are on the crystal's structure and ground state.", "r²SCAN puts the magnetic metals Cr, Fe and Co too low in energy beside many of their compounds, so one that has been made can seem unstable, most of all where that element is among its competing phases."], "structure": {"cell": {"a": 4.101, "c": 8.888}, "sites": [["Mg", "4f", "1/3", "2/3", 0.5871], ["Co", "2c", "1/3", "2/3", 0.25], ["Ge", "2b", 0, 0, 0.25]], "relaxed_in": "r²SCAN", "starting_structure": "a calculated one from the Alexandria database"}, "values": {"filled_shells": {"Co 3d": {"electrons_per_atom": 8.2, "centre_eV": -1.28, "lower_mark_eV": -2.9, "upper_mark_eV": -0.5}, "Ge 4s": {"electrons_per_atom": 1.6, "centre_eV": -9.03, "lower_mark_eV": -10.3, "upper_mark_eV": -4.7}, "Ge 4p": {"electrons_per_atom": 3.7, "centre_eV": -3.32, "lower_mark_eV": -5.4, "upper_mark_eV": -1.0}}, "states_at_the_fermi_level_per_eV_per_atom": 0.27, "mean_states_per_eV_per_atom_in_ranges_from_the_fermi_level": {"−1.5 to 0 eV": 1.21, "−0.3 to 0 eV": 0.5, "0 to 0.3 eV": 0.22, "0 to 1.5 eV": 0.28}, "shares_at_the_fermi_level_percent": {"Co 3d": 57, "Ge 4p": 25, "Ge 4s": 2, "the rest": 16}, "states_at_the_fermi_level_per_eV_per_atom_of_its_element": {"Co 3d": 0.61, "Ge 4s": 0.027, "Ge 4p": 0.27}}, "ground_state": {"method": "r²SCAN", "program": "our DFT code", "energy_above_hull_meV_per_atom": 139, "magnetic_order": "none"}, "notes_on_the_results": {"notes": ["Within 1.5 eV of the Fermi level the density of states, per eV and atom and averaged over about 0.1 eV, is highest (2.11) at −1.05 eV. It stays above half of that from −1.43 to −0.58 eV. Within 1.5 eV of the Fermi level it is lowest (0.20) at +0.35 eV."]}, "run_times": {"this_property": ["Our DFT code, r²SCAN single point with density of states (8 atoms, 400 k-points, 2,888-point k-mesh for the density of states): 33 s on 4 vCPUs (AMD EPYC)."]}}